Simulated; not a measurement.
{"formula": "Tl2Ba2CaCu2O8", "space_group": "I4/mmm", "property": "sound speeds, the Debye temperature, and rough estimates of the thermal conductivity", "method": {"name": "Christoffel's equation for sound, starting from the crystal as relaxed in PBEsol", "program": "dft", "run_in": "PBEsol", "by_quantity": ["Debye temperature, longitudinal speed of sound, transverse speed of sound: PBEsol, from the elastic constants"], "in_general": "The elastic constants, from strained cells in the ground state's own method, give the speeds and the Debye temperature. Cahill's model gives the conductivity of a glass, and Slack's formula a rough one for the crystal, with no scattering calculated and the anharmonicity guessed from Poisson's ratio. In our test on 51 measured crystals, with r²SCAN's elastic constants, Slack's was typically off by a factor of 2.6, either way. The ground state's own program gives the stresses. Our own scripts fit the elastic constants to them, and apply the published formulas."}, "caution": "Some of these results are doubtful; see the notes after them.", "structure": {"cell": {"a": 3.814, "c": 29.788}, "sites": [["Tl", "4e", 0, 0, 0.2882], ["Ba", "4e", 0, 0, 0.1171], ["Ca", "2a", 0, 0, 0], ["Cu", "4e", 0, 0, 0.4497], ["O", "4e", 0, 0, 0.2189], ["O", "4e", 0, 0, 0.3557], ["O", "8g", 0, 0.5, 0.052]], "relaxed_in": "PBEsol", "starting_structure": "a calculated one from the Materials Project"}, "values": {"longitudinal_sound_speed_of_a_polycrystal_in_km/s": 4.6, "shear_sound_speed_of_a_polycrystal_in_km/s": 2.54, "Debye_mean_of_the_sound_speeds_in_km/s": 2.81, "highest_sound_speed_in_any_direction_in_km/s": 4.97, "lowest_sound_speed_in_any_direction_in_km/s": 2.32, "acoustic_impedance_of_a_polycrystal_in_MRayl": 34.5, "Debye_temperature_from_the_elastic_constants_in_K": 344, "least_lattice_thermal_conductivity_at_300_K_by_Cahill's_model_in_W/(m_K)": 0.83, "lattice_thermal_conductivity_at_300_K_by_Slack's_formula_in_W/(m_K)": null}, "notes_on_the_results": {"notes": ["Sound, from the elastic constants by the DFT code's PBEsol: in a polycrystal 4.60 km/s lengthwise and 2.54 in shear, from a bulk modulus of 94.4 GPa, a shear modulus of 48.2 GPa and a density of 7.50 g/cm³. Its acoustic impedance is 34.5 MRayl.", "The three waves' speeds in km/s are 4.87, 2.86 and 2.32 along a; 4.28, 2.32 and 2.32 along c. Over all directions they range from 2.32 to 4.97.", "Debye temperature: 344 K, from a mean speed of 2.81 km/s, which is over the single crystal's directions and weights the slowest waves most.", "Cahill's model gives 0.83 W/(m K) at 300 K for the conductivity that its lattice would have as a glass, which is roughly the least that it could have.", "In PBEsol it is a metal, whose electrons carry and scatter heat, so Slack's estimate is left out.", "A strain moves atoms by up to 0.07 Å, so a constant may depend on the strain's size."]}, "run_times": {"this_calculation": ["PBEsol relaxation in a fixed cell for the elastic constants, 5 runs (15 atoms, 18×18×18 k-mesh): from 3.5 min (7 steps) to 16 min (9 steps) on 16 vCPUs (AMD EPYC), summing to 43 min.", "PBEsol single point for the elastic constants (15 atoms, 18×18×18 k-mesh): 33 s on 16 vCPUs (AMD EPYC).", "Together these used 12 vCPU-hours."]}}